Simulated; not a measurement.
{"formula": "SrZn2O3", "space_group": "Immm", "property": "phonon spectrum", "method": {"name": "harmonic phonons by finite displacements in r²SCAN", "program": "The DFT code for the forces and phonopy 4.13 for the interpolation, with our own scripts for the force constants and sums", "known_error": "In our tests of r²SCAN on insulators without moments, the highest optical frequency at Γ, without any longitudinal shift, was typically 1.3% from the measured one (91 crystals) and the entropy at 298 K 1.2% (62), with nine in ten within about 6 and 4%, but one soft polar mode was 30% too low."}, "notes": ["The force constants are from frozen waves at 12 distinct wavevectors, on a superlattice that is at least 10 Å across.", "The LO–TO splitting is from Born charges and ε∞ found by perturbation theory with r²SCAN.", "The optical frequencies at Γ are without the shift of the longitudinal modes.", "The sums over the modes are given whether or not the crystal survives to each temperature, and leave out anharmonicity and thermal expansion.", "An instability between the calculated wavevectors could be missed, as could a weak one to a uniform strain.", "The Debye temperature is that of a Debye spectrum with the same mean frequency, and can lie far from the usual one, which rests on the sound waves.", "The dispersion's lines are in the reciprocal axes of the conventional cell, and run from Γ up to the wave that doubles the primitive cell. A point with * is interpolated, which is least sure for the lowest branches, and can make a real mode imaginary. At ζ = 0 the longitudinal modes have their shift for that direction.", "Wavevectors q are in the reciprocal axes of the conventional cell.", "The remaining notes are on the crystal's structure and ground state.", "The gap of an oxide of Zn, Cd, In or tetravalent Sn in r²SCAN is often half the real one."], "values": {"has_imaginary_modes": false, "highest_frequency_cm-1": 647, "optical_frequencies_at_gamma_cm-1": [96, 124, 124, 156, 171, 184, 188, 252, 316, 325, 348, 383, 420, 473, 586], "highest_longitudinal_frequency_at_gamma_cm-1": 647, "frequencies_at_zone_boundary_cm-1": {"q = (0, 0, 1)": [65, 72, 85, 106, 113, 147, 159, 188, 189, 196, 225, 290, 326, 366, 415, 475, 490, 642], "q = (1/2, 1/2, 0)": [80, 112, 130, 141, 163, 170, 210, 225, 230, 232, 243, 286, 294, 358, 374, 487, 531, 594], "q = (1/2, 0, 1/2)": [81, 109, 127, 144, 150, 156, 196, 203, 242, 242, 302, 333, 356, 394, 404, 482, 487, 585], "q = (0, 1/2, 1/2)": [85, 109, 118, 119, 127, 130, 159, 186, 200, 228, 233, 335, 370, 377, 389, 445, 502, 613]}, "dispersion_cm-1": {"(ζ, 0, 0)": {"ζ = 0": [0, 0, 0, 96, 124, 156, 170, 171, 184, 188, 252, 325, 348, 383, 420, 473, 520, 586], "ζ = 1/4*": [62, 73, 120, 123, 149, 150, 170, 192, 211, 238, 253, 343, 350, 363, 451, 455, 514, 583], "ζ = 1/2": [81, 108, 127, 145, 150, 151, 195, 213, 236, 242, 303, 331, 357, 394, 404, 473, 497, 584], "ζ = 3/4*": [79, 90, 128, 133, 147, 174, 175, 195, 200, 237, 242, 315, 326, 415, 432, 454, 471, 611], "ζ = 1": [65, 72, 85, 106, 113, 147, 159, 188, 189, 196, 225, 290, 326, 366, 415, 475, 490, 642]}, "(0, ζ, 0)": {"ζ = 0": [0, 0, 0, 96, 125, 134, 156, 171, 184, 252, 302, 316, 348, 383, 420, 473, 508, 586], "ζ = 1/4*": [59, 70, 104, 104, 133, 140, 149, 151, 215, 241, 272, 333, 345, 408, 416, 437, 502, 594], "ζ = 1/2": [85, 109, 112, 117, 131, 139, 159, 181, 189, 212, 271, 312, 370, 377, 409, 436, 501, 612], "ζ = 3/4*": [80, 95, 96, 96, 122, 148, 157, 174, 204, 209, 246, 265, 342, 398, 403, 441, 510, 635], "ζ = 1": [65, 72, 85, 106, 113, 147, 159, 188, 189, 196, 225, 290, 326, 366, 415, 475, 490, 642]}, "(0, 0, ζ)": {"ζ = 0": [0, 0, 0, 96, 124, 125, 156, 184, 188, 199, 252, 316, 325, 383, 420, 473, 479, 647], "ζ = 1/4*": [21, 30, 52, 94, 123, 123, 157, 183, 192, 193, 250, 318, 321, 381, 419, 473, 481, 646], "ζ = 1/2": [40, 55, 88, 101, 119, 119, 158, 177, 184, 203, 241, 311, 321, 375, 417, 474, 484, 645], "ζ = 3/4*": [55, 75, 80, 112, 115, 140, 158, 168, 187, 217, 222, 297, 324, 369, 415, 475, 488, 643], "ζ = 1": [65, 72, 85, 106, 113, 147, 159, 188, 189, 196, 225, 290, 326, 366, 415, 475, 490, 642]}}, "density_of_states": {"bin_width_cm-1": 40, "percent_of_modes": [0, 3, 12, 16, 10, 14, 7, 4, 7, 6, 5, 4, 6, 1, 3, 3, 0]}, "mean_frequency_cm-1": 267, "mean_frequency_by_element_cm-1": {"Sr": 128, "Zn": 187, "O": 366}, "debye_temperature_of_the_mean_frequency_K": 511, "widest_gap_cm-1": 52, "branch_groups": [{"branches": 17, "range_cm-1": [0, 531], "kinetic_energy_percent": {"O": 47, "Zn": 35, "Sr": 18}}, {"branches": 1, "range_cm-1": [583, 647], "kinetic_energy_percent": {"O": 95}}], "zero_point_energy_meV_per_atom": 49.6, "vibrational_free_energy_meV_per_atom": {"50 K": 49, "100 K": 47, "200 K": 35, "298 K": 13, "600 K": -92, "1000 K": -288}, "vibrational_entropy_J_per_K_mol_atoms": {"50 K": 1.7, "100 K": 6.8, "200 K": 16.9, "298 K": 24.8, "600 K": 40.8, "1000 K": 53.2}, "isochoric_heat_capacity_J_per_K_mol_atoms": {"50 K": 4.1, "100 K": 10.9, "200 K": 18.2, "298 K": 21.3, "600 K": 23.9, "1000 K": 24.5}, "isochoric_specific_heat_at_298_K_J_per_g_K": 0.479, "mean_on_site_force_constant_N_per_m": {"Sr": 99, "Zn": 162, "O": 144}, "rms_displacement_along_one_axis_at_298_K_Å": {"Sr": 0.088, "Zn": 0.076, "O": 0.088}, "rms_displacement_along_one_axis_at_0_K_Å": {"Sr": 0.042, "Zn": 0.041, "O": 0.059}, "rms_displacement_by_axis_at_298_K_Å": {"Sr": {"a": 0.079, "b": 0.102, "c": 0.082}, "Zn": {"a": 0.081, "b": 0.077, "c": 0.069}, "O": {"a": 0.095, "b": 0.087, "c": 0.081}}}, "structure": {"cell": {"a": 3.322, "b": 4.261, "c": 10.433}, "sites": [["Sr", "2a", 0, 0, 0], ["Zn", "4i", 0, 0, 0.3119], ["O", "2c", 0.5, 0.5, 0], ["O", "4j", 0.5, 0, 0.1986]], "relaxed_in": "r²SCAN", "starting_structure": "a calculated one from the Open Quantum Materials Database"}, "ground_state": {"method": "r²SCAN", "program": "dft", "energy_above_hull_meV_per_atom": 33, "magnetic_order": "none"}, "notes_on_the_results": {"notes": ["The zone's boundary is listed only where a wave doubles the cell. The softest mode there has 63% of its kinetic energy on Sr and 30% on O, and moves the atoms mostly along a. O moves furthest."]}, "run_times": {"this_property": ["r²SCAN single point, 9 runs (6 atoms, 512 k-points): 17 to 24 s each on 4 vCPUs (AMD EPYC), summing to 2.7 min.", "r²SCAN single point, 54 runs: from 10 s (12 atoms, 256 k-points) to 34 s (24 atoms, 128 k-points) on 16 vCPUs (AMD EPYC), summing to 17 min.", "r²SCAN DFPT permittivity and Born charges with their ground state (6 atoms, 200 k-points, further k-points of its own for the field's response): 25 s on 4 vCPUs (Intel Xeon Platinum 8259CL).", "phonopy, phonon spectrum and thermal properties from given force constants (6 atoms): 3 s on 4 vCPUs (AMD EPYC).", "phonopy, phonon density of states from given force constants (6 atoms): 2 s on 4 vCPUs (Intel Xeon).", "phonopy, phonon dispersion from given force constants (6 atoms): 1 s on 4 vCPUs (Intel Xeon).", "Together these used 4.7 vCPU-hours."]}}